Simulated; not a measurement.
{"material": "amorphous SiO₂/largely crystalline HfO₂ with an oxide layer of 75% Tl and 25% Sc", "family": "dipole layers between amorphous silica and largely crystalline hafnia", "design": {"dopant": "Sc", "codopant": "Tl", "share": 75}, "added_cations_1e14_per_cm2": {"Sc": 1.81, "Tl": 5.44}, "method": "Learned potentials made this structure. NEP89 quenched the two films, and PET-MAD relaxed them, and then, with every mass set to 25 u, melted the middle of the stack at 5000 K, held it at 3200 K for 4.5 ps, cooled it to 1400 K in 9 ps and then to 100 K, and relaxed it. r²SCAN at 500 eV (PAW, Γ point, dipole correction) then relaxed it for up to 12 steps, towards 0.12 eV/Å. Atoms tagged 0 stayed where the potentials put them, and those tagged 2 moved as one body. The undoped stacks' and crystalline oxides' values were calculated beforehand in the DFT code, with the same PAW files. A threshold shift is the vacuum step of a blank, which is the same stack with a layer of HfO₂, less this stack's.", "check_against_measurements": "This method missed its check: for six elements, differences between mean shifts were 0.32 V off, where 0.25 was allowed and predicting no change gives 0.44. That supports a large change's direction, and not its size. The other quantities are unchecked. Measured with Sc alone, in other stacks: −0.05 V for a whole film of its oxide, with fixed charge taken out (Adachi et al., ECS Transactions 11(4), 157, 2007). No measured shift was compared for Tl.", "limits": "There is no silicon channel, gate metal or fixed charge, and the layer was put at the interface by hand. The potentials have no explicit long-range electrostatics. PET-MAD's energies favour large dipoles more than r²SCAN's do, so it probably exaggerates differences between layers. The slab's free faces can set its gap. The melt's height is fixed by an assumed volume for each oxide, which the added thickness mostly repeats.", "note": "This is one small glass. Its step scatters from glass to glass by 0.6 to 1.2 V, depending on the layer, so only the mean of many is a prediction. A state's shares are as the DFT code divides it among the atoms, and another division would give other shares.", "zero_of_the_shifts": "The blank only adds HfO₂ to HfO₂, which should shift nothing, yet its vacuum step lies 0.26 ± 0.05 V from that of the stack with no layer, for an unknown cause. So the zero of these shifts is unsure by about that much, and those from the blank were mostly more negative than the measured ones.", "threshold_shift_of_all_cells_V": {"mean": -1.043, "standard_error": 0.072, "cells": 125, "mean_from_the_stack_with_no_layer": -0.776}, "r2SCAN": {"vacuum_step_hafnia_less_silica_eV": -0.583, "slab_gap_eV": 3.367, "highest_filled_state_shares": {"O": 0.6, "Si": 0.01, "Hf": 0.03, "Tl": 0.34, "Sc": 0.02}, "lowest_empty_state_shares": {"O": 0.29, "Si": 0.01, "Hf": 0.02, "Tl": 0.67, "Sc": 0.01}, "threshold_shift_V": -1.194, "largest_force_left_eV_per_angstrom": 0.067, "dopants": {"Sc": {"effective_coordination_number": 4.23, "oxygen_bond_angstrom": 2.044, "share_of_its_oxygens_on_Si": 0.5, "share_of_its_oxygens_on_Hf": 0.5}, "Tl": {"effective_coordination_number": 3.47, "oxygen_bond_angstrom": 2.625, "share_of_its_oxygens_on_Si": 0.44, "share_of_its_oxygens_on_Hf": 0.61}}, "Si_O_Si_bridges": 44, "oxygens_on_one_Si": 8, "O_O_bonds": 0}, "structure_from_the_learned_potentials": {"cell_angstrom": [10.5, 10.5, 30.0], "elements": "O O Si O Si Si Si O O O O Si O O O O O O O Si O Si O Si O Si Si O O Si O Si O O O O O Si O O Si O Si Si O O Si O O O O Si Si O O O Si O Si O O O O O O O O Si O Si Si O O O O O Hf O O Hf Hf Hf O O Hf O O O O O Hf O O Hf Hf Hf Hf O O O O O Hf O Hf O O O Hf O O O O O O O Hf Hf Hf Hf Hf O Hf Hf O O O O O O Hf O O Hf O O O Hf O O Hf O O O Tl O O Tl O Tl O O Tl Tl Tl Sc Sc O", "tags": "10101110010010010110101010010010010000111011101000000100111001110110001011212111111121122221121212111121122121122222111111212111111121111221111111111111111111", "positions_angstrom": [[3.856, 1.36, 10.239], [4.858, 1.587, 7.887], [4.982, 6.885, 9.747], [4.294, 5.002, 6.965], [10.185, 1.707, 13.615], [3.456, 1.937, 11.74], [5.111, 7.218, 13.874], [9.667, 4.363, 6.37], [8.791, 8.791, 8.513], [0.98, 0.782, 13.833], [9.619, 6.216, 8.033], [8.195, 3.984, 6.99], [4.143, 6.005, 10.798], [8.882, 0.385, 5.418], [7.023, 5.058, 6.634], [10.328, 3.836, 10.466], [2.601, 3.229, 6.154], [3.233, 0.552, 12.608], [7.99, 2.509, 10.886], [2.325, 1.642, 6.254], [3.987, 4.423, 15.744], [7.65, 1.052, 6.264], [2.814, 9.831, 14.98], [9.894, 7.629, 8.769], [5.627, 8.509, 12.894], [5.708, 5.776, 7.222], [1.197, 8.036, 6.494], [1.881, 4.982, 11.981], [0.794, 8.129, 8.091], [0.125, 5.529, 6.939], [5.736, 8.196, 10.329], [8.999, 10.402, 8.519], [2.305, 1.253, 7.858], [2.081, 7.566, 11.728], [0.942, 1.291, 5.512], [7.701, 0.554, 7.816], [5.988, 5.991, 8.81], [3.509, 1.893, 8.764], [7.058, 10.331, 11.434], [7.896, 7.818, 11.649], [2.954, 6.246, 11.909], [0.524, 9.231, 5.641], [6.579, 8.748, 11.596], [2.605, 0.68, 14.142], [1.943, 2.479, 11.355], [8.339, 3.732, 8.587], [0.943, 3.692, 11.669], [3.242, 3.494, 8.774], [4.696, 9.592, 7.33], [5.389, 7.23, 6.56], [7.774, 2.646, 6.211], [4.857, 0.524, 6.629], [4.173, 8.086, 7.238], [8.171, 5.23, 10.859], [3.883, 7.493, 8.732], [3.593, 0.827, 5.645], [8.709, 3.81, 10.17], [4.717, 7.809, 15.297], [8.966, 6.635, 11.37], [1.544, 5.079, 7.599], [6.196, 0.616, 5.731], [9.158, 0.919, 12.617], [4.408, 2.95, 12.499], [10.023, 7.269, 10.322], [0.556, 6.672, 5.873], [9.217, 0.391, 10.032], [3.787, 6.408, 13.304], [10.387, 0.167, 5.998], [2.803, 8.039, 6.377], [2.924, 4.26, 7.369], [8.288, 0.931, 11.26], [10.269, 0.291, 7.609], [4.969, 2.729, 21.319], [8.443, 1.082, 21.778], [6.027, 4.539, 22.758], [5.102, 0.029, 16.72], [1.752, 6.285, 23.735], [4.927, 6.242, 21.279], [10.287, 10.089, 19.599], [1.969, 6.218, 19.865], [8.173, 3.227, 15.766], [3.832, 9.108, 16.579], [8.33, 3.758, 17.79], [8.51, 7.971, 21.781], [9.438, 1.036, 23.513], [7.492, 2.824, 20.136], [7.546, 9.764, 20.193], [6.026, 1.038, 22.765], [8.224, 2.786, 23.859], [3.082, 8.037, 23.696], [6.915, 6.291, 22.14], [3.213, 1.998, 14.816], [8.843, 4.954, 15.174], [1.753, 9.782, 23.738], [4.044, 8.094, 21.95], [6.916, 2.788, 22.14], [1.709, 2.873, 19.76], [8.222, 6.281, 23.855], [0.631, 4.682, 20.141], [4.5, 2.54, 18.434], [2.337, 9.365, 17.895], [3.379, 7.914, 20.022], [9.439, 4.537, 23.5], [1.887, 3.416, 17.871], [6.389, 2.879, 18.316], [3.078, 1.035, 23.686], [0.001, 2.779, 22.796], [7.549, 1.07, 18.152], [6.916, 9.789, 22.143], [8.452, 4.653, 21.659], [2.511, 6.27, 21.864], [8.221, 9.783, 23.866], [10.5, 6.284, 22.799], [10.5, 9.782, 22.808], [6.025, 8.039, 22.767], [0.713, 4.532, 24.573], [4.019, 4.444, 21.895], [3.907, 1.026, 21.792], [6.848, 9.762, 17.486], [9.162, 4.283, 19.655], [3.717, 4.229, 17.679], [3.196, 6.186, 18.195], [9.438, 8.037, 23.508], [9.001, 7.953, 19.736], [3.08, 4.538, 23.685], [6.264, 2.824, 16.305], [0.648, 7.742, 19.938], [2.486, 9.657, 21.854], [8.491, 8.638, 17.976], [5.639, 4.93, 18.422], [5.159, 6.744, 19.169], [4.953, 9.822, 21.315], [0.712, 1.037, 24.582], [8.789, 0.887, 19.775], [9.515, 1.919, 15.059], [7.087, 3.378, 13.991], [9.205, 6.119, 18.998], [1.751, 2.784, 23.733], [0.711, 8.031, 24.58], [6.982, 6.912, 20.106], [1.77, 9.552, 19.736], [3.189, 4.428, 20.013], [10.199, 2.398, 19.617], [2.488, 2.819, 21.874], [1.473, 4.245, 15.294], [0.064, 3.184, 12.974], [7.605, 9.707, 15.729], [1.924, 9.581, 10.496], [5.424, 8.259, 17.942], [0.864, 7.651, 13.834], [9.584, 6.166, 12.747], [6.354, 6.202, 13.866], [10.059, 9.755, 16.241], [7.549, 6.515, 16.681], [6.168, 0.38, 14.334], [7.884, 5.092, 13.469], [4.914, 3.173, 14.523], [2.541, 0.982, 20.073]]}, "structure_after_r2SCAN": {"cell_angstrom": [10.5, 10.5, 30.0], "elements": "O O Si O Si Si Si O O O O Si O O O O O O O Si O Si O Si O Si Si O O Si O Si O O O O O Si O O Si O Si Si O O Si O O O O Si Si O O O Si O Si O O O O O O O O Si O Si Si O O O O O Hf O O Hf Hf Hf O O Hf O O O O O Hf O O Hf Hf Hf Hf O O O O O Hf O Hf O O O Hf O O O O O O O Hf Hf Hf Hf Hf O Hf Hf O O O O O O Hf O O Hf O O O Hf O O Hf O O O Tl O O Tl O Tl O O Tl Tl Tl Sc Sc O", "tags": "10101110010010010110101010010010010000111011101000000100111001110110001011212111111121122221121212111121122121122222111111212111111121111221111111111111111111", "positions_angstrom": [[3.819, 1.363, 10.252], [4.858, 1.587, 7.887], [4.959, 6.855, 9.753], [4.294, 5.002, 6.965], [10.099, 1.678, 13.621], [3.412, 1.902, 11.77], [5.109, 7.186, 13.918], [9.667, 4.363, 6.37], [8.791, 8.791, 8.513], [0.913, 0.78, 13.821], [9.619, 6.216, 8.033], [8.195, 3.984, 6.99], [4.094, 5.954, 10.762], [8.882, 0.385, 5.418], [7.023, 5.058, 6.634], [10.311, 3.814, 10.471], [2.601, 3.229, 6.154], [3.181, 0.504, 12.628], [7.962, 2.498, 10.881], [2.325, 1.642, 6.254], [3.905, 4.317, 15.875], [7.65, 1.052, 6.264], [2.683, 9.793, 15.021], [9.894, 7.629, 8.769], [5.6, 8.477, 12.921], [5.708, 5.776, 7.222], [1.197, 8.036, 6.494], [1.856, 4.936, 12.011], [0.794, 8.129, 8.091], [0.125, 5.529, 6.939], [5.702, 8.155, 10.363], [8.999, 10.402, 8.519], [2.305, 1.253, 7.858], [2.111, 7.513, 11.87], [0.942, 1.291, 5.512], [7.701, 0.554, 7.816], [5.988, 5.991, 8.81], [3.509, 1.893, 8.764], [7.01, 10.31, 11.421], [7.877, 7.809, 11.66], [2.97, 6.173, 11.945], [0.524, 9.231, 5.641], [6.548, 8.723, 11.62], [2.525, 0.631, 14.157], [1.892, 2.434, 11.401], [8.339, 3.732, 8.587], [0.898, 3.656, 11.701], [3.242, 3.494, 8.774], [4.696, 9.592, 7.33], [5.389, 7.23, 6.56], [7.774, 2.646, 6.211], [4.857, 0.524, 6.629], [4.173, 8.086, 7.238], [8.169, 5.234, 10.83], [3.883, 7.493, 8.732], [3.593, 0.827, 5.645], [8.692, 3.802, 10.177], [4.58, 7.788, 15.296], [8.948, 6.628, 11.376], [1.544, 5.079, 7.599], [6.196, 0.616, 5.731], [9.089, 0.876, 12.621], [4.359, 2.905, 12.546], [10.011, 7.271, 10.328], [0.556, 6.672, 5.873], [9.191, 0.386, 10.036], [3.891, 6.256, 13.292], [10.387, 0.167, 5.998], [2.803, 8.039, 6.377], [2.924, 4.26, 7.369], [8.238, 0.914, 11.253], [10.269, 0.291, 7.609], [4.788, 2.631, 21.431], [8.255, 0.99, 21.88], [5.84, 4.442, 22.859], [4.973, -0.051, 16.774], [1.565, 6.188, 23.836], [4.741, 6.144, 21.371], [10.131, 9.988, 19.699], [1.8, 6.123, 19.97], [8.102, 3.175, 15.815], [3.696, 9.045, 16.622], [8.236, 3.661, 17.857], [8.333, 7.875, 21.88], [9.25, 0.94, 23.614], [7.325, 2.735, 20.222], [7.382, 9.668, 20.298], [5.839, 0.942, 22.866], [8.036, 2.69, 23.96], [2.895, 7.94, 23.797], [6.728, 6.194, 22.241], [3.145, 1.942, 14.837], [8.842, 4.894, 15.266], [1.566, 9.686, 23.839], [3.859, 7.996, 22.058], [6.729, 2.691, 22.241], [1.538, 2.758, 19.868], [8.034, 6.184, 23.956], [0.462, 4.589, 20.219], [4.419, 2.432, 18.502], [2.207, 9.277, 17.964], [3.199, 7.836, 20.119], [9.252, 4.44, 23.601], [1.774, 3.253, 17.975], [6.294, 2.782, 18.366], [2.891, 0.938, 23.787], [-0.186, 2.682, 22.898], [7.415, 0.958, 18.247], [6.729, 9.692, 22.244], [8.272, 4.558, 21.756], [2.329, 6.171, 21.964], [8.034, 9.686, 23.967], [10.313, 6.188, 22.9], [10.313, 9.686, 22.909], [5.838, 7.942, 22.868], [0.526, 4.435, 24.674], [3.834, 4.348, 22.0], [3.728, 0.927, 21.904], [6.704, 9.664, 17.565], [9.005, 4.188, 19.764], [3.596, 4.119, 17.814], [3.043, 6.075, 18.315], [9.251, 7.94, 23.61], [8.844, 7.877, 19.842], [2.893, 4.442, 23.786], [6.198, 2.716, 16.34], [0.483, 7.644, 20.005], [2.303, 9.562, 21.954], [8.341, 8.538, 18.064], [5.508, 4.847, 18.517], [4.989, 6.667, 19.26], [4.774, 9.725, 21.421], [0.525, 0.94, 24.683], [8.633, 0.788, 19.886], [9.408, 1.855, 15.064], [7.024, 3.411, 14.059], [9.003, 6.028, 19.125], [1.564, 2.687, 23.834], [0.524, 7.934, 24.681], [6.79, 6.849, 20.217], [1.628, 9.452, 19.808], [3.02, 4.311, 20.109], [10.039, 2.293, 19.73], [2.303, 2.713, 21.975], [1.412, 3.92, 15.454], [-0.038, 3.156, 12.971], [7.486, 9.64, 15.817], [1.895, 9.512, 10.648], [5.253, 8.167, 18.004], [0.928, 7.296, 14.062], [9.563, 6.156, 12.755], [6.418, 6.268, 14.008], [9.921, 9.618, 16.293], [7.436, 6.353, 16.858], [6.092, 0.311, 14.417], [7.904, 5.11, 13.577], [4.861, 3.139, 14.599], [2.39, 0.88, 20.161]]}, "run_times": ["melt and quench of 2 cells with the learned potential PET-MAD, 64 runs (158 atoms): 2,250 to 5,019 s each on 4 vCPUs (AMD EPYC, Intel Xeon).", "r²SCAN relaxation, 125 runs (158 atoms): 89 to 966 s each on 16 vCPUs (AMD EPYC, Intel Xeon).", "HSE06 single point, 4 runs (158 atoms): 521 to 695 s each on 16 vCPUs (AMD EPYC, Intel Xeon)."]}